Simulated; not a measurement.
{"formula": "SrCuP2O7", "space_group": "P2_1/c", "property": "effective masses", "method": {"name": "r²SCAN without spin–orbit coupling or phonons, as the bare bands' conductivity masses, averaged over each edge's carriers at 300 K", "program": "The DFT code and BoltzTraP2 26.3.1", "known_error": "We have no test on magnets or on bands as narrow as its electrons' and holes', whose masses depend strongly on the functional, and whose real carriers often hop as small polarons."}, "notes": ["A carrier's mass is the harmonic mean over directions.", "The distance to the next band is the least at one k-point, among the states within 0.1 eV of the edge.", "The moments are held in their order, which a real crystal may have lost at 300 K. Another order, even of nearly the same energy, can halve or double a heavy mass.", "Values are capped at 50 mₑ. A heavier mass is only rough, and the interpolation's noise can make it far too light.", "Coordinates of k are in the reciprocal axes of the conventional cell.", "The remaining notes are on the crystal's structure and ground state.", "r²SCAN can choose the wrong magnetic order, or give one to a crystal that really has none."], "caution": "Some of these results are doubtful; see the notes after them.", "values": {"electron_mass_mₑ": "over 50", "electron_masses_by_direction_mₑ": {"along a": "over 50", "along b": "over 50", "normal to the ab plane": "over 50"}, "electron_density_of_states_mass_mₑ": 21, "effective_density_of_conduction_states_at_300_K_per_cm3": 2.5e+21, "conduction_bottom_at": "zone-boundary point k = (0.5, 0, −0.5)", "distance_to_the_next_conduction_band_of_its_spin_eV": 0.04, "hole_mass_mₑ": 6.0, "hole_masses_by_direction_mₑ": {"along a": 2.1, "along b": "over 50", "normal to the ab plane": "over 50"}, "hole_density_of_states_mass_mₑ": 7.6, "effective_density_of_valence_states_at_300_K_per_cm3": 5.3e+20, "valence_top_at": "zone-boundary point k = (0.5, 0.5, −0.5)", "distance_to_the_next_valence_band_of_its_spin_eV": 0.03}, "structure": {"cell": {"a": 5.417, "b": 8.116, "c": 13.504, "beta": 112.93}, "sites": [["Sr", "4e", 0.006, 0.1534, 0.218], ["Cu", "4e", 0.3241, 0.6451, 0.6137], ["P", "4e", 0.331, 0.1928, 0.0115], ["P", "4e", 0.404, 0.0377, 0.6597], ["O", "4e", 0.119, 0.1736, 0.9], ["O", "4e", 0.1757, 0.0606, 0.6957], ["O", "4e", 0.2747, 0.0939, 0.0978], ["O", "4e", 0.3165, 0.1166, 0.5424], ["O", "4e", 0.3381, 0.6253, 0.7663], ["O", "4e", 0.3793, 0.6628, 0.4778], ["O", "4e", 0.4784, 0.6401, 0.1504]], "relaxed_in": "r²SCAN", "starting_structure": "a measured one from the Crystallography Open Database"}, "ground_state": {"method": "r²SCAN", "program": "dft", "energy_above_hull_meV_per_atom": 0, "magnetic_order": "antiferromagnetic"}, "notes_on_the_results": {"notes": ["The conduction band comes within 0.02 eV of its bottom at the zone-boundary point k = (0.5, 0.5, −0.5) too.", "Electrons, whose edge lies at the zone-boundary point k = (0.5, 0, −0.5): 86 mₑ along a, 340 along b and 1700 normal to the ab plane, with a harmonic mean of 200. Their band comes within 0.02 eV of that edge at the zone-boundary point k = (0.5, 0.5, −0.5), where the gap counts as direct. Their density-of-states mass, with all bands and valleys, is 21.3 mₑ. At the edge's own wavevector, the next band of its spin lies 0.04 eV higher. Among the states within 0.1 eV of the edge, that vertical distance is no smaller.", "Holes, whose edge lies at the zone-boundary point k = (0.5, 0.5, −0.5): 2.07 mₑ along a, 74 along b and 2700 normal to the ab plane, with a harmonic mean of 6.04. Their density-of-states mass, with all bands and valleys, is 7.63 mₑ. At the edge's own wavevector, the next band of its spin lies 0.06 eV lower. Among the states within 0.1 eV of the edge, that vertical distance falls to about 0.03 eV.", "HSE06 puts the valence top at zone-boundary point k = (0.5, 0, −0.5), so the holes' masses may differ from these.", "The gap of these bands, 1.73 eV, is well under HSE06's, 4.36, but HSE06 can overstate the gaps of such compounds, so either may be the nearer.", "The remaining notes are on the crystal's structure and ground state.", "Without a U, the gap in r²SCAN of a compound with moments on an open d shell can be several times too narrow."]}, "run_times": {"this_property": ["r²SCAN single point with band energies, 6 runs (44 atoms, 72 k-points, spin-polarised): from 2.0 min (bands at 50 k-points) to 2.9 min (bands at 160 k-points) on 16 vCPUs, summing to 14 min.", "BoltzTraP2, band interpolation and Boltzmann transport (44 atoms, 12 bands, 185 irreducible k-points): 4 s on 4 vCPUs (AMD EPYC).", "Together these used 3.7 vCPU-hours."]}}